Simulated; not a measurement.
{"formula": "Hf4ZrIn", "space_group": "C2/m", "property": "optical response and colour of a metal", "method": {"name": "r²SCAN", "program": "dft", "known_error": "In our tests on 21 metals, its reflectance near 633 nm missed the measured one by 4 percentage points in the median, but by 19 to 28 in copper, TiN and AuAl₂, and in an earlier test by 38 in VN."}, "notes": ["The spectrum is that of independent particles, without local fields or spin–orbit coupling. The free electrons' damping isn't calculated, but taken as 0.1 eV. The transitions between bands are smeared by 0.1 eV, and their lifetimes, which would smooth peaks and dips, are left out.", "A reflectance is a flat surface's at normal incidence, and the colour is that of its mirror reflection in daylight. They and ε are means over polarisations. The film is free-standing and has that mean ε, and the sunlight is AM1.5G. The sphere is far smaller than the wavelength, and a value for a range is a mean over photon energy.", "The lowest plasmon is taken as the first energy at which ε₁ rises through zero with an ε₂ under 2, or under 5 if that zero is sharp. The strongest peak of energy loss can lie far higher. Over 8 eV ε₁ often grazes zero, so the plasmon can be many eV wide, and another zero could have counted. Its energy hasn't been tested against measurement."], "values": {"unscreened_plasma_energy_of_free_electrons_eV": 3.11, "least_unscreened_plasma_energy_over_polarisations_eV": 2.96, "polarisation_of_plasmon_and_onset": "in the direction in which the crystal conducts best", "lowest_plasmon_eV": 16.41, "interband_onset_eV": null, "reflectance_percent": {"450 nm": 50, "550 nm": 55, "633 nm": 57, "650 nm": 57}, "permittivity_at_633_nm": {"ε1": -2.9, "ε2": 20}, "interband_ε2": {"0.5 eV": 92, "0.75 eV": 59, "1 eV": 44, "1.25 eV": 34, "1.5 eV": 27, "2 eV": 20, "3 eV": 14, "5 eV": 7.3}, "plasmonic_quality_−ε1/ε2_at_633_nm": 0.14, "colour_CIELAB": {"L*": 79, "a*": 0, "b*": 4, "C*": 4}, "sunlight_absorbed_by_an_opaque_piece_percent": 40, "daylight_through_a_10_nm_film_percent": 24, "width_of_hyperbolic_range_eV": 0.0, "absorption_of_a_small_sphere_in_water_um2_per_um3": {"400 to 700 nm": 16, "700 to 1350 nm": 4.8}, "mean_interband_ε2_from_800_to_2500_nm": 48}, "structure": {"cell": {"a": 5.477, "b": 9.397, "c": 5.497, "beta": 109.74}, "sites": [["Hf", "4g", 0, 0.339, 0], ["Hf", "4h", 0, 0.1684, 0.5], ["Zr", "2a", 0, 0, 0], ["In", "2d", 0, 0.5, 0.5]], "relaxed_in": "r²SCAN", "starting_structure": "a calculated one from the Alexandria database"}, "ground_state": {"method": "r²SCAN", "program": "dft", "energy_above_hull_meV_per_atom": 85, "magnetic_order": "none"}, "notes_on_the_results": {"notes": ["The free electrons' plasma energy is 3.11 eV (3.3 perpendicular to the bc plane, 3.0 along c and 3.0 along b). The plasmon is given for light polarised in the direction in which the crystal conducts best. That polarisation's ε₁ first rises through zero at 2.84 eV, but with an ε₂ of 14 that is too damped to count as a plasmon. The lowest zero that is sharp, or has little loss, is the plasmon at 16.41 eV.", "For light polarised in the direction in which the crystal conducts best, the ε₂ of the transitions between bands is already over 1 at 0.3 eV, the lowest energy that is looked at, so no onset is given. A clear window, in which it stays under 1 just above the plasmon, is looked for only where the plasmon lies under 5 eV.", "At 633 nm, depending on the polarisation, the reflectance runs from 55 to 58%, a contrast of 3 points.", "The absorption of a small sphere of it in water has no strong, clear peak between 0.5 and 5 eV, but rises to 73 μm² per μm³ by 5 eV. The sphere's plasmon needs ε₁ near −3.5 and a small ε₂.", "From 2.84 eV to 3.17 eV, ε₁ is negative for one polarisation and positive for another. But to count as hyperbolic it has to be larger in size than ε₂ in both, and no such range is 0.05 eV wide. Within that stretch it comes nearest at 2.92 eV, where ε is −3.0 + 14i along b and 0.42 + 13i at 14° from a."]}, "run_times": {"this_property": ["r²SCAN single point with independent-particle optics (6 atoms, 8×8×8 k-mesh, 130 bands, k·p interpolation between the k-points): 4.2 min on 4 vCPUs (Intel Xeon)."]}}